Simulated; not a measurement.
{"formula": "Na2MnAlS4", "space_group": "I-4", "property": "band gap", "method": {"name": "HSE06, without phonons or spin–orbit coupling", "program": "dft", "known_error": "In our tests on 44 magnetic insulators of 3d metals, HSE06 missed the measured gap, mostly an edge of absorption, by 0.7 eV on average, and was usually too wide."}, "notes": ["Whether the gap is direct is judged in the zone of the magnetic cell, which is twice as large as the crystal's primitive cell and folds its bands.", "The remaining notes are on the crystal's structure and ground state.", "r²SCAN can choose the wrong magnetic order, or give one to a crystal that really has none."], "values": {"band_gap_eV": 1.74, "gap_type": "indirect", "least_direct_gap_eV": 1.85}, "structure": {"cell": {"a": 6.587, "c": 7.95}, "sites": [["Na", "2a", 0, 0, 0], ["Na", "2c", 0, 0.5, 0.25], ["Mn", "2b", 0, 0, 0.5], ["Al", "2d", 0, 0.5, 0.75], ["S", "8g", 0.1824, 0.266, 0.6075]], "relaxed_in": "r²SCAN", "starting_structure": "a calculated one from the Alexandria database"}, "ground_state": {"method": "r²SCAN", "program": "dft", "energy_above_hull_meV_per_atom": 67, "band_gap_eV": 1.08, "magnetic_order": "antiferromagnetic"}, "run_times": {"this_property": ["HSE06 single point with band energies (16 atoms, 30 k-points, bands at 7 k-points, spin-polarised): 69 s on 16 vCPUs (Intel Xeon)."]}}